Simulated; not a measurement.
{"formula": "YbCrO3", "space_group": "Pnma", "property": "a calculation that gave no result", "of": {"calculation": "small strains"}, "method": {"name": "small strains, for the crystal as relaxed in r²SCAN+U (U = 1 eV on Cr)", "program": "The DFT code for the ground state"}, "notes": ["The remaining notes are on the crystal's structure and ground state.", "r²SCAN binds trivalent Yb too weakly, by about 0.6 eV for each Yb atom beyond its usual error, and divalent YbCl₂ by 0.4, in our tests against measurement. It also puts Yb's filled 4f levels too high, which narrows the gap of a compound of divalent Yb or closes it.", "Beside the open 4f shell of trivalent Ce, Eu or Yb, the gap in r²SCAN+U usually opens at the 4f levels, and was 4 to 8 times too narrow in our tests on five oxides.", "r²SCAN+U can choose the wrong magnetic order, or give one to a crystal that really has none."], "caution": "The crystal's structure or ground state is in some doubt; see the notes after the results.", "structure": {"cell": {"a": 5.492, "b": 7.489, "c": 5.202}, "sites": [["Yb", "4c", 0.0705, 0.25, 0.4782], ["Cr", "4a", 0, 0, 0], ["O", "4c", 0.4609, 0.25, 0.6137], ["O", "8d", 0.1982, 0.5584, 0.6935]], "relaxed_in": "r²SCAN+U (U = 1 eV on Cr)", "starting_structure": "a calculated one from the Materials Project"}, "ground_state": {"method": "r²SCAN+U", "program": "dft", "energy_above_hull_meV_per_atom": 0, "magnetic_order": "antiferromagnetic", "kind_of_order_is_decided_in_this_method": false}, "notes_on_the_results": {"notes": ["A strained cell's electrons did not reach self-consistency.", "The remaining notes are on the crystal's structure and ground state.", "The magnetic order is undecided, since the lowest states are too close to rank with confidence.", "In its magnetic order, a distortion shifts atoms by up to 0.05 Å, which is averaged out in the structure that is given."]}, "run_times": {"this_calculation": ["r²SCAN+U relaxation in a fixed cell for the elastic constants, with its SCF unconverged, 12 runs (20 atoms, 567 k-points, spin-polarised): 13 to 50 min each on 16 vCPUs (AMD EPYC), summing to 5.6 h.", "r²SCAN+U relaxation in a fixed cell for the elastic constants, 6 runs (20 atoms, 567 k-points, spin-polarised): from 42 min (6 steps) to 1.9 h (7 steps) on 16 vCPUs (AMD EPYC), summing to 7.5 h.", "Together these used 210 vCPU-hours."]}}